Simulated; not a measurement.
{"material": "R-3m PtCoO₂(01-12) on P6₃/mmc Mg(0001)", "family": "joints between two conductors", "design": {"substrate": "Mg", "film": "PtCoO2", "fit": 1}, "method": "One abrupt interface between two stoichiometric slabs in vacuum, at 0 K, with the film strained to the substrate. Indices are on the axes of each space group's standard setting. Each crystal was relaxed beforehand in r²SCAN+rVV10 in VASP. The learned potential PET-MAD ranked its faces and endings, and with D3 chose the arrangement, and but for magnetic metals and some other magnets set the film's thinning and inner displacements and each slab's far face, which DFT holds as they are. r²SCAN+rVV10 in our DFT code (PAW, 480 eV, dipole correction) relaxed up to 6 Å on each side of the interface, and the same atoms of each slab alone, for up to three pairs of endings. The values are those of the pair with the highest work of separation less the cost of its two cuts, which is the potential's less what the bare slabs gain in DFT.", "check_against_measurements": {"summary": "The works were compared with published values for 30 pairs. The 6 pairs of solid elements, whose values rest on estimated surface energies, were 0.27 J/m² off (root mean square), but the 24 of a metal on a carbide, nitride or boride, mostly measured as liquid drops and then raised by 28% (the median by which the solid metals' calculated surface energies exceed their liquids' measured surface tensions), were 1.3 J/m² too high on average, and their differences hardly beat predicting none (1.15 against 1.26 J/m²). The work functions of 41 faces, nearly all of elements, were 0.31 eV off, and 0.11 eV too low on average. Works between other compounds, and the distance, are unchecked. About a fifth of the library was added after this comparison: most of its magnets, ordered alloys and semimetals, every crystal of over 24 atoms, and those with Pr, Nd or a noble gas.", "properties": {"work of separation": {"bar": "missed, with an error in a change of 1.18 J/m², against a bar of 0.45 and 1.44 for predicting no change", "least_change_taken_as_resolved": "1.45 J/m²"}, "contact potential": {"bar": "missed, with an error in a change of 0.41 eV, against a bar of 0.30 and 0.82 for predicting no change", "least_change_taken_as_resolved": "0.45 eV"}}}, "warnings": ["Nothing tests how far the two crystals would react in time, or whether this interface could be grown. Other faces, endings or oxygen contents can give very different values."], "substrate": {"formula": "Mg", "space_group": "P6_3/mmc", "lattice_lengths_A": [3.142, 3.142, 5.236], "face": "(0001)", "cells_in_the_ending": 1, "outer_planes_before_relaxing": "Mg, Mg at 2.6 Å", "bare_work_function_eV": 3.84}, "film": {"formula": "PtCoO2", "space_group": "R-3m", "lattice_lengths_A": [2.815, 2.815, 17.819], "face": "(01-12)", "cells_in_the_ending": 1, "outer_planes_before_relaxing": "O, PtCo at 0.5 Å, O at 1.1 Å, O at 2.4 Å", "on_the_relaxed_bare_face": "each element's outermost atom lies at a depth of 0.0 Å for O, 0.5 Å for Co and 0.5 Å for Pt", "note": "The lattice lengths are the unstrained crystal's, and the bare levels the strained film's.", "bare_work_function_eV": 5.05}, "fit": "2 cells of PtCoO₂(01-12) on 4 of Mg(0001), with [2-1-10] along [1-100], in 34.2 Å² and 60 atoms; the film is strained by +2.0% and −3.4% in the plane and +0.6% along its normal", "values": {"work_of_separation_J_per_m2": 2.58, "shortest_distance_across_A": 2.02, "contact_potential_eV": 1.21}, "standard_errors": {}, "definitions": {"work_of_separation_J_per_m2": "The energy to part the interface into two relaxed slabs, with the film still strained.", "shortest_distance_across_A": "The shortest distance between an atom of the substrate and one of the film.", "contact_potential_eV": "The film's work function less the substrate's, on the bare faces that join."}, "search": ["the learned potential PET-MAD, with D3's dispersion, relaxed 32 placings, and has a work of separation of 2.78 J/m² for this one", "Mg ends, before relaxing and in one cell of its face, in Mg, Mg at 2.6 Å", "PtCoO₂ ends, before relaxing and in one cell of its face, in O, PtCo at 0.5 Å, O at 1.1 Å, O at 2.4 Å"], "other_endings": [], "bonding": "shortest distance across 2.02 Å (O–Mg, the film's atom first); contacts within 1.17 times their covalent radii and 0.7 Å of both atoms' shortest: O–Mg 11.7 per nm² at 2.02–2.09 Å, Co–Mg 11.7 per nm² at 2.39–3.06 Å, Pt–Mg 11.7 per nm² at 2.65–3.07 Å", "structure": {"cell_A": [[0.0, 5.442, 0.0], [-6.284, 0.0, 0.0], [0.0, 0.0, 35.84]], "symbols": "Mg Mg Mg Mg Mg Mg Mg Mg Mg Mg Mg Mg Mg Mg Mg Mg Mg Mg Mg Mg O Co Pt O O Co Pt O O Co Pt O O Co Pt O O Co Pt O O Co Pt O O Co Pt O O Co Pt O O Co Pt O O Co Pt O", "substrate_atoms": 20, "positions_from_the_learned_potential_A": [[-1.57, 0.91, 6.73], [-3.14, 1.81, 9.35], [-1.57, 0.91, 11.95], [-3.08, 1.82, 14.52], [-1.26, 0.83, 16.95], [-3.14, 3.63, 6.73], [-4.71, 4.53, 9.35], [-3.14, 3.63, 11.95], [-4.79, 4.56, 14.53], [-3.58, 3.49, 17.12], [-4.71, 0.91, 6.73], [-6.28, 1.81, 9.35], [-4.71, 0.91, 11.95], [-6.21, 1.84, 14.5], [-4.38, 0.79, 17.06], [-6.28, 3.63, 6.73], [-1.57, 4.53, 9.35], [0.0, 3.63, 11.95], [-1.63, 4.51, 14.52], [-0.24, 3.55, 17.19], [-6.14, 4.91, 29.11], [-5.03, 3.55, 28.6], [-1.76, 4.91, 28.56], [-3.74, 4.91, 28.15], [-5.4, 3.55, 26.79], [-4.21, 4.91, 26.29], [-1.07, 3.55, 26.24], [-3.03, 3.55, 25.75], [-4.71, 4.91, 24.46], [-3.52, 3.55, 23.93], [-0.38, 4.91, 23.93], [-2.33, 4.91, 23.4], [-4.0, 3.55, 22.1], [-2.8, 4.91, 21.57], [-5.96, 3.55, 21.6], [-1.6, 3.55, 21.06], [-3.3, 4.9, 19.73], [-2.13, 3.55, 19.15], [-5.25, 4.91, 19.18], [-0.95, 4.92, 18.5], [-6.14, 2.19, 29.11], [-5.03, 0.83, 28.6], [-1.76, 2.19, 28.56], [-3.74, 2.19, 28.15], [-5.4, 0.83, 26.79], [-4.21, 2.19, 26.29], [-1.07, 0.83, 26.24], [-3.03, 0.83, 25.75], [-4.71, 2.19, 24.46], [-3.52, 0.83, 23.93], [-0.38, 2.19, 23.93], [-2.33, 2.19, 23.4], [-4.0, 0.83, 22.09], [-2.8, 2.19, 21.57], [-5.96, 0.83, 21.58], [-1.6, 0.83, 21.05], [-3.3, 2.2, 19.73], [-2.18, 0.83, 19.17], [-5.25, 2.18, 19.17], [-0.95, 2.18, 18.49]], "relaxed_positions_A": [[-1.57, 0.91, 6.73], [-3.14, 1.81, 9.35], [-1.57, 0.91, 11.95], [-3.1, 1.8, 14.5], [-1.33, 0.85, 16.98], [-3.14, 3.63, 6.73], [-4.71, 4.53, 9.35], [-3.14, 3.63, 11.95], [-4.78, 4.54, 14.52], [-3.56, 3.51, 17.13], [-4.71, 0.91, 6.73], [-6.28, 1.81, 9.35], [-4.71, 0.91, 11.95], [-6.23, 1.82, 14.51], [-4.42, 0.8, 17.11], [-6.28, 3.63, 6.73], [-1.57, 4.53, 9.35], [0.0, 3.63, 11.95], [-1.64, 4.5, 14.51], [-0.25, 3.57, 17.22], [-6.11, 4.93, 29.18], [-5.0, 3.57, 28.67], [-1.73, 4.93, 28.64], [-3.71, 4.93, 28.22], [-5.37, 3.57, 26.86], [-4.18, 4.93, 26.36], [-1.04, 3.57, 26.31], [-3.0, 3.57, 25.82], [-4.67, 4.93, 24.53], [-3.49, 3.57, 24.0], [-0.35, 4.93, 24.0], [-2.29, 4.93, 23.48], [-3.97, 3.57, 22.17], [-2.77, 4.93, 21.64], [-5.94, 3.57, 21.68], [-1.58, 3.57, 21.14], [-3.29, 4.92, 19.81], [-2.14, 3.58, 19.17], [-5.25, 4.93, 19.26], [-0.94, 4.96, 18.53], [-6.11, 2.21, 29.18], [-5.0, 0.85, 28.67], [-1.73, 2.21, 28.64], [-3.71, 2.21, 28.22], [-5.37, 0.85, 26.86], [-4.18, 2.21, 26.36], [-1.04, 0.85, 26.31], [-3.0, 0.85, 25.82], [-4.67, 2.21, 24.53], [-3.49, 0.85, 24.0], [-0.35, 2.21, 24.0], [-2.29, 2.21, 23.47], [-3.98, 0.85, 22.17], [-2.77, 2.22, 21.64], [-5.94, 0.85, 21.66], [-1.58, 0.85, 21.12], [-3.29, 2.23, 19.81], [-2.2, 0.86, 19.21], [-5.25, 2.21, 19.24], [-0.94, 2.19, 18.53]], "largest_force_eV_per_A": 0.069}, "run_times": ["structure search with the learned potential PET-MAD and D3 (60 atoms): 138 s on 16 vCPUs (AMD EPYC).", "r²SCAN+rVV10 relaxation of a slab in our DFT code, 3 runs (20 to 60 atoms): 21 to 206 s each on 16 vCPUs (AMD EPYC, Intel Xeon).", "r²SCAN+rVV10 single point of a slab in our DFT code, 3 runs (20 to 60 atoms): 19 to 80 s each on 16 vCPUs (AMD EPYC)."]}